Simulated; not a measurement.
{"what": "The least recoil energy that knocks Al off a surface, as in sputtering and in the ion step of plasma atomic layer etching", "surface": "AlN(10-10), with one OH on each top Al and one H on each top N", "kick": "It's given to the Al atom, along the outward normal.", "series": "Other records change the material, its ending, the modifier, its coverage, the kicked atoms or the angle.", "method": "Born–Oppenheimer molecular dynamics in plane-wave PAW DFT, with r²SCAN in VASP, a cutoff of 400 eV and no dipole correction. It has Γ alone, Gaussian smearing of 0.08 eV, whose free energy it follows, and the PAW files Al, H, N and O.", "search": "The kicked atoms are given one common velocity, and the rest start still, at 0 K. Velocity Verlet moves them on VASP's forces, with no thermostat and a time step that keeps each move under about 0.1 Å. As bonds stretch, the electrons are solved again from spin-polarised starts, and a lower state is taken. A trial near the threshold then goes back to about where that state became the lower. The energy that it still gains is added to the outward motion of the kicked atoms and their ligands. A trial ends once the leading atom has turned back, or has come clear, with whatever it carries, by 2.5 Å more than the covalent radii's sum and at least 4 Å, or by 0.8 Å less once it's over the whole slab and pulled by under 0.2 eV/Å. One that does neither in 1.6 ps or 700 steps, or that nears the slab's next image, counts as not leaving. One that is clear counts as leaving if it has energy to spare. That is its kinetic energy along the normal, less the binding that remains and the numerical drift of the total energy, of which a hot molecule, or one with atoms that weren't kicked, is charged only its rise's share. The binding comes from the slab and the fragment calculated apart, each neutral and as it stands. Kicks are tried until one that takes it off and one that doesn't lie within 6%. That assumes that a stronger kick never does less, which can fail where the atom runs into others or can take them with it. Where that seemed likely, a weaker kick was tried too.", "limits": "This is one site and one direction, and counts only the first flight. What leaves is taken to be neutral, and the electrons stay in their lowest state that was found. Their total spin is free to change, which a real flight may be too quick for, and would then cost more. There are no vibrations, which would spread the threshold, and no spin–orbit coupling, which would lower it for a heavy open-shell atom. It isn't the ion energy at which sputtering begins, since an ion passes on only part of its energy, and that has to be turned outwards.", "check_against_measurements": "Three thresholds in r²SCAN were checked against electron-beam damage. A threshold's largest part is the energy to free an atom, which was checked by 24 elements' cohesive energies, without zero-point or spin–orbit terms. In r²SCAN those are a mean of 0.36 eV (6%) off, and the differences between elements 0.51 eV (25%), of which 94% have the right sign. The three thresholds meet the marks that were set beforehand, and those differences miss theirs, of 20%. Neither check has a surface of this sort, so it's unchecked.", "slab": "Al₄₈H₂₄N₄₈O₁₂, over 93 Å². The slab was cut from the bulk crystal, with 4 bilayers and the same ending on its back. That and the lowest 2 bilayers are held. The best arrangements from annealing with the learned potential PET-MAD-S were at most 0.01 eV lower in DFT. A search found a rearranged form of the unmodified surface that r²SCAN+rVV10 puts 1.34 eV a cell lower, which wasn't used. Its lattice is r²SCAN+rVV10's, from our DFT code. Its free atoms were relaxed in r²SCAN in VASP, to a largest force of 0.03 eV/Å.", "threshold_in_r²SCAN": {"eV": 24.6, "between_eV": [23.45, 24.74], "found": "where the spare energy vanishes, by interpolation", "the_Al_leaves_just_above_it_as": "Al", "ratio_to_the_frozen_removal_energy": 1.77, "note": "After a kick of 23.45 eV, Al comes clear, but too slowly along the normal to get away. It then still has 1.7 eV of sideways motion, and wasn't followed further, so it might bounce off, and a kick under this threshold remove it in the end."}, "the_kicked_atoms": {"about": "In r²SCAN, before the kick. Bonds are judged by distance, up to 1.25 times the covalent radii's sum, but none is counted between a compound's cations, and only one for an H on a non-metal. Bader's charges scatter by about 0.1 e between like atoms.", "kicked_mass_Da": 27.0, "depth_of_the_Al_under_the_highest_atom_Å": 3.09, "bonds_to_the_rest_Å": {"Al–N": [1.88, 1.88, 1.88, 1.88]}, "in_the_way": "Going straight, a kicked Al would pass 1.68 Å from N 94. They're 1.88 Å apart at rest, and their covalent radii sum to 1.92. So it probably has to squeeze past, and the threshold may not be a measure of its bonds alone.", "Bader_charges_e": {"the_kicked_Al": 2.4, "mean_of_the_atoms_that_hold_it": {"N": -2.23}}, "the_slab's_gap_on_these_k_points_eV": 5.14}, "frozen_removal_energy": {"about": "The energy to take the kicked atoms far away with every atom frozen, theirs and the slab's, as single points on the r²SCAN structure. The slab and the free atoms are each neutral, and each the lowest that a few starting spins led to. The other methods start from r²SCAN's electronic states, and only rVV10 has long-range dispersion. Nothing relaxes, so it's more than a desorption energy.", "eV": {"r²SCAN": 13.92, "r²SCAN+rVV10": 14.11, "PBEsol": 14.1, "RPBE": 12.6, "HSE06": 14.02}, "the_methods": "agree that it costs energy", "spread_eV": 1.51, "spread_%_of_r²SCAN's": 10.8, "moments_in_r²SCAN_μB": {"free Al": 1, "the slab that is left": 3.0}}, "trials_in_r²SCAN": [{"kick_eV": 19.79, "outcome": "the Al turned back", "after_fs": 121, "steps_calculated": 100, "highest_rise_Å": 5.14, "gained_by_changes_of_spin_state_eV": 0.03, "drift_of_the_total_energy_%_of_the_kick": 0.4}, {"kick_eV": 23.45, "outcome": "Al comes clear, but would fall back", "after_fs": 128, "steps_calculated": 118, "highest_rise_Å": 6.59, "kinetic_energy_along_the_normal_eV": 0.24, "binding_that_remains_eV": 1.32, "spare_eV": -1.08, "gained_by_changes_of_spin_state_eV": 0.03, "drift_of_the_total_energy_%_of_the_kick": 0.0}, {"kick_eV": 24.74, "outcome": "Al leaves", "after_fs": 121, "steps_calculated": 108, "highest_rise_Å": 7.22, "kinetic_energy_along_the_normal_eV": 1.1, "binding_that_remains_eV": 1.02, "spare_eV": 0.09, "gained_by_changes_of_spin_state_eV": 0.03, "drift_of_the_total_energy_%_of_the_kick": 0.0}], "the_slowest_flight_that_left": {"about": "In r²SCAN, after the kick of 24.74 eV. The rise, the kinetic energy and the pull are along the normal, for the centre of mass of the kicked atoms with any ligands that hung on them, less any that have broken away. Their moment is that within the PAW spheres, which hold only part of it.", "columns": ["fs", "rise_Å", "kinetic_energy_eV", "the_cell's_potential_energy_eV", "pull_back_eV_per_Å", "moment_μB"], "rows": [[4.11, 0.54, 22.59, 2.09, 6.23, 0.0], [8.5, 1.07, 19.47, 4.3, 4.97, 0.0], [12.38, 1.52, 17.38, 5.0, 4.72, 0.0], [17.34, 2.05, 14.65, 6.58, 5.45, 0.0], [22.76, 2.58, 11.9, 9.22, 4.76, 0.11], [27.68, 3.01, 9.91, 11.15, 4.44, 0.17], [33.95, 3.51, 7.85, 12.49, 3.44, 0.14], [40.93, 4.01, 6.65, 13.33, 2.04, 0.0], [48.95, 4.54, 5.35, 14.32, 2.81, 0.0], [57.21, 5.01, 3.94, 15.2, 3.03, 0.0], [68.11, 5.53, 2.5, 15.8, 2.4, 0.0], [81.44, 6.03, 1.62, 16.42, 0.93, 0.04], [97.39, 6.54, 1.31, 17.83, 0.43, 0.08], [113.34, 7.01, 1.15, 16.62, 0.26, 0.07]], "hardest_pull_eV_per_Å": 6.3, "at_a_rise_of_Å": 0.63, "as_Al_comes_clear": {"angle_from_the_normal_deg": 52, "kinetic_energy_of_its_sideways_motion_eV": 1.86, "kinetic_energy_of_the_slab_eV": 4.85, "largest_move_of_an_atom_of_the_slab_Å": 1.38}}, "least_energy_of_a_particle_that_could_give_the_kick": {"about": "By the kinematics of one elastic head-on collision, from the r²SCAN threshold. They hold only for one direct hit from behind the atom, as by an electron that has crossed a thin foil, and aren't thresholds for a plasma's ions.", "an_ion_eV": {"He": 54.8, "Ne": 25.2, "Ar": 25.6, "Kr": 33.4, "Xe": 43.6}, "an_electron_keV": 245.0}, "tests_of_the_method": {"The frozen removal energy in r²SCAN on a shifted 2×2 mesh": {"eV": 13.95, "difference_eV": 0.03, "difference_%": 0.2}}, "structure": {"about": "In Å, with atoms counted from 0.", "cell": [[10.556, 0.0, 0.0], [-4.685, 8.773, 0.0], [0.0, 0.0, 27.3]], "symbols": ["Al", "Al", "Al", "Al", "Al", "Al", "N", "N", "N", "N", "N", "N", "Al", "Al", "Al", "Al", "Al", "Al", "N", "N", "N", "N", "N", "N", "Al", "Al", "Al", "Al", "Al", "Al", "N", "N", "N", "N", "N", "N", "Al", "Al", "Al", "Al", "Al", "Al", "N", "N", "N", "N", "N", "N", "Al", "Al", "Al", "Al", "Al", "Al", "N", "N", "N", "N", "N", "N", "Al", "Al", "Al", "Al", "Al", "Al", "N", "N", "N", "N", "N", "N", "Al", "Al", "Al", "Al", "Al", "Al", "N", "N", "N", "N", "N", "N", "Al", "Al", "Al", "Al", "Al", "Al", "N", "N", "N", "N", "N", "N", "O", "H", "O", "H", "O", "H", "O", "H", "O", "H", "O", "H", "H", "H", "H", "H", "H", "H", "O", "H", "O", "H", "O", "H", "O", "H", "O", "H", "O", "H", "H", "H", "H", "H", "H", "H"], "positions": [[4.12, 2.172, 4.15], [1.777, 6.558, 4.15], [6.857, 3.634, 4.15], [4.515, 8.02, 4.15], [-0.961, 5.096, 4.15], [1.382, 0.71, 4.15], [3.225, 3.842, 4.241], [0.882, 8.228, 4.241], [5.963, 5.304, 4.241], [8.305, 0.917, 4.241], [-1.856, 6.766, 4.241], [0.487, 2.38, 4.241], [4.293, 5.137, 5.088], [6.636, 0.75, 5.088], [-3.525, 6.599, 5.088], [-1.182, 2.212, 5.088], [-0.787, 8.061, 5.088], [1.556, 3.675, 5.088], [3.409, 6.792, 5.072], [5.751, 2.406, 5.072], [6.147, 8.254, 5.072], [8.489, 3.868, 5.072], [3.014, 0.944, 5.072], [0.671, 5.33, 5.072], [5.475, 2.924, 6.861], [3.133, 7.31, 6.861], [-2.343, 4.386, 6.861], [0.0, -0.001, 6.861], [0.395, 5.848, 6.861], [2.738, 1.462, 6.861], [4.582, 4.599, 6.868], [6.924, 0.212, 6.868], [-3.237, 6.061, 6.868], [-0.894, 1.675, 6.868], [-0.499, 7.523, 6.868], [1.844, 3.137, 6.868], [5.673, 5.849, 7.768], [8.015, 1.463, 7.768], [-2.145, 7.311, 7.768], [0.197, 2.925, 7.768], [5.278, 0.0, 7.768], [2.935, 4.387, 7.768], [4.778, 7.523, 7.762], [7.121, 3.137, 7.762], [1.645, 0.212, 7.762], [-0.697, 4.599, 7.762], [4.383, 1.674, 7.762], [2.041, 6.061, 7.762], [6.843, 3.656, 9.552], [4.501, 8.042, 9.552], [-0.974, 5.118, 9.552], [1.368, 0.731, 9.552], [1.763, 6.58, 9.552], [4.106, 2.194, 9.552], [5.95, 5.33, 9.558], [8.292, 0.943, 9.558], [-1.868, 6.792, 9.558], [0.475, 2.406, 9.558], [0.87, 8.254, 9.558], [3.212, 3.868, 9.558], [-3.514, 6.579, 10.459], [-1.171, 2.193, 10.459], [-0.776, 8.042, 10.459], [1.567, 3.655, 10.459], [6.646, 0.731, 10.459], [4.304, 5.118, 10.459], [6.147, 8.254, 10.452], [-2.066, 3.867, 10.452], [3.014, 0.943, 10.452], [0.672, 5.329, 10.452], [5.752, 2.405, 10.452], [3.409, 6.792, 10.452], [-2.354, 4.406, 12.232], [-0.011, 0.02, 12.232], [0.384, 5.869, 12.231], [2.727, 1.482, 12.232], [3.122, 7.331, 12.231], [5.465, 2.944, 12.232], [-3.238, 6.062, 12.247], [-0.895, 1.675, 12.247], [-0.5, 7.524, 12.247], [1.843, 3.137, 12.247], [6.923, 0.213, 12.247], [4.58, 4.599, 12.247], [-2.137, 7.288, 13.168], [0.206, 2.902, 13.168], [0.601, 8.75, 13.168], [2.944, 4.364, 13.168], [8.024, 1.439, 13.168], [5.681, 5.826, 13.168], [1.66, 0.187, 13.078], [-0.683, 4.573, 13.078], [4.397, 1.649, 13.079], [2.055, 6.036, 13.077], [7.135, 3.111, 13.078], [4.792, 7.498, 13.077], [-1.941, 6.727, 14.798], [-1.23, 7.125, 15.319], [0.4, 2.341, 14.798], [1.109, 2.739, 15.321], [0.794, 8.186, 14.797], [1.501, 8.582, 15.324], [3.135, 3.802, 14.797], [3.84, 4.203, 15.324], [8.219, 0.877, 14.797], [8.927, 1.275, 15.321], [5.873, 5.266, 14.798], [6.58, 5.664, 15.322], [1.459, 0.533, 14.027], [-0.882, 4.92, 14.027], [4.197, 1.997, 14.027], [1.854, 6.383, 14.026], [6.935, 3.459, 14.027], [4.592, 7.845, 14.026], [4.482, 1.697, 2.521], [3.759, 1.331, 2.0], [2.139, 6.083, 2.521], [1.415, 5.717, 2.001], [7.219, 3.159, 2.521], [6.495, 2.793, 2.001], [4.877, 7.546, 2.521], [4.154, 7.18, 2.0], [-0.599, 4.622, 2.521], [-1.322, 4.256, 2.0], [1.744, 0.235, 2.521], [-3.665, 8.642, 2.001], [3.048, 4.2, 3.295], [0.706, 8.587, 3.295], [5.787, 5.662, 3.295], [8.129, 1.276, 3.295], [-2.032, 7.125, 3.295], [0.311, 2.738, 3.295]], "held_atoms": [0, 1, 2, 3, 4, 5, 6, 7, 8, 9, 10, 11, 12, 13, 14, 15, 16, 17, 18, 19, 20, 21, 22, 23, 24, 25, 26, 27, 28, 29, 30, 31, 32, 33, 34, 35, 36, 37, 38, 39, 40, 41, 42, 43, 44, 45, 46, 47, 114, 115, 116, 117, 118, 119, 120, 121, 122, 123, 124, 125, 126, 127, 128, 129, 130, 131], "kicked_atoms": [72], "direction_of_the_kick": [0, 0, 1], "moves_of_over_0.2_Å_by_the_end_of_the_trial_at_24.74_eV": {"Al 60": [-0.01, 0.02, 0.33], "Al 61": [0.05, -0.11, 0.2], "Al 72": [-1.64, 3.14, 7.22], "Al 73": [0.12, -0.19, 0.1], "Al 74": [0.03, -0.22, 0.12], "Al 75": [0.05, -0.16, 0.2], "Al 76": [0.07, -0.07, 0.18], "Al 77": [0.12, -0.09, 0.15], "N 78": [-0.1, 0.16, 0.39], "N 79": [0.04, -0.08, 0.19], "N 80": [0.08, -0.16, 0.13], "N 81": [0.01, -0.19, 0.15], "N 82": [0.11, -0.1, 0.19], "N 83": [0.07, -0.14, 0.21], "Al 84": [0.2, -0.14, 0.24], "Al 85": [-0.02, -0.1, 0.18], "Al 86": [0.07, -0.07, 0.19], "Al 87": [-0.05, -0.12, 0.2], "Al 88": [0.15, -0.11, 0.2], "Al 89": [-0.02, -0.15, 0.22], "N 90": [0.08, -0.21, 0.15], "N 91": [0.19, -0.16, 0.14], "N 94": [0.1, -0.3, -0.12], "N 95": [0.11, -0.12, 0.15], "O 96": [0.27, 0.6, 0.35], "H 97": [0.28, 0.81, 0.09], "O 98": [0.18, -0.32, 0.1], "H 99": [0.2, -0.25, 0.02], "O 100": [0.05, 0.02, 0.25], "H 101": [0.2, -0.06, 0.07], "O 102": [-0.22, -0.05, 0.22], "H 103": [-0.23, -0.1, 0.27], "O 104": [0.21, -0.3, 0.17], "H 105": [-0.15, -0.1, 0.32], "O 106": [-0.27, 0.1, 0.33], "H 107": [-0.62, 0.28, 0.47], "H 108": [-0.01, -0.27, 0.15], "H 109": [-0.48, -0.31, -0.33], "H 112": [0.66, 0.3, -1.18], "H 113": [0.24, -0.04, 0.13]}}, "run_times": ["r²SCAN relaxation in VASP (132 atoms): 186 s on 32 vCPUs (AMD EPYC).", "single point in VASP (r²SCAN), 6 runs (131 to 132 atoms): 58 to 815 s each on 32 vCPUs (AMD EPYC, Intel Xeon).", "single points of a free atom or molecule in VASP, in several spin states (r²SCAN) (1 atoms): 30 s on 16 vCPUs (AMD EPYC).", "a leg of a r²SCAN trajectory in VASP, 9 runs (132 atoms): 1,820 to 5,024 s each on 32 vCPUs (AMD EPYC).", "single points in VASP (r²SCAN, r²SCAN+rVV10, PBEsol, RPBE), 2 runs (131 to 132 atoms): 137 to 195 s each on 32 vCPUs (AMD EPYC).", "single points of a free atom or molecule in VASP, in several spin states (r²SCAN, r²SCAN+rVV10, PBEsol, RPBE) (1 atoms): 40 s on 16 vCPUs (AMD EPYC).", "r²SCAN single point in VASP, with Bader's charges by critic2 (132 atoms): 99 s on 32 vCPUs (Intel Xeon).", "single points in VASP (r²SCAN, HSE06), 2 runs (131 to 132 atoms): 372 to 707 s each on 32 vCPUs (AMD EPYC).", "single points of a free atom or molecule in VASP, in several spin states (r²SCAN, HSE06) (1 atoms): 40 s on 16 vCPUs (AMD EPYC)."]}